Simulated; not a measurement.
{"formula": "Co4Ni15Ge", "space_group": "P4/mmm", "property": "relaxed structure and formation energy", "method": {"name": "r²SCAN", "program": "dft", "known_error": "On magnetic metals in our tests, it missed measured formation enthalpies by 0.08 eV per atom and volumes by 2% on average. Its competing phases and elements may have used any of our builds. Put on one zero, their energies agreed within 0.13 meV per atom in nine of ten, but about one magnetic run in fifty ended in another state."}, "notes": ["A learned potential took the relaxation's first steps, and DFT finished it. No distortion of lower symmetry was looked for, except any that an order of spins or orbitals brings, so the crystal may be unstable against one.", "The hull is built from a list of measured and predicted phases of these elements, in the same method. Most of those were relaxed by a learned potential and then loosely by DFT, which in a few left the potential's cell as it was.", "In our tests the cohesive energies of 22 transition metals missed by 0.4 eV per atom on average, and a compound carries its elements' errors in proportion.", "The states at the Fermi level are averaged over about 0.1 eV.", "A label such as Co1 counts that element's sites, in the structure's order.", "The formation energy is relative to ferromagnetic fcc Co (lower in r²SCAN than its usual form), ferromagnetic fcc Ni and diamond Ge.", "Our list of phases has no other structure of this formula, so none was compared.", "r²SCAN puts the magnetic metals Cr, Fe and Co too low in energy beside many of their compounds, so one that has been made can seem unstable, most of all where that element is among its competing phases. In our tests, the formation energies of CoSb, Co₂P, Zr₂Co, HfCo₂, FeGe, FeSi and Cr₃Si lay about 0.1 to 0.2 eV per atom above measured ones, but those of Pt's alloys with Cr or Fe (CrPt₃, FePt, FePt₃ and Fe₃Pt) lay about as far below.", "r²SCAN can give a metal moments that are too large, or that the real one lacks, and can choose the wrong order."], "caution": "Some of these results are doubtful; see the notes after them.", "structure": {"cell": {"a": 3.493, "c": 17.602}, "sites": [["Co", "2g", 0, 0, 0.2018], ["Co", "2g", 0, 0, 0.4014], ["Ni", "1c", 0.5, 0.5, 0], ["Ni", "2e", 0, 0.5, 0.5], ["Ni", "2h", 0.5, 0.5, 0.2014], ["Ni", "2h", 0.5, 0.5, 0.4001], ["Ni", "4i", 0, 0.5, 0.1023], ["Ni", "4i", 0, 0.5, 0.3014], ["Ge", "1a", 0, 0, 0]], "relaxed_in": "r²SCAN", "before_relaxation": {"source": "a calculated one from the Alexandria database", "space_group": "P4/mmm", "cell": {"a": 3.538, "c": 17.624}, "sites": [["Co", "2g", 0, 0, 0.2025], ["Co", "2g", 0, 0, 0.4009], ["Ni", "1c", 0.5, 0.5, 0], ["Ni", "2e", 0, 0.5, 0.5], ["Ni", "2h", 0.5, 0.5, 0.2023], ["Ni", "2h", 0.5, 0.5, 0.4006], ["Ni", "4i", 0, 0.5, 0.1033], ["Ni", "4i", 0, 0.5, 0.3015], ["Ge", "1a", 0, 0, 0]]}}, "values": {"formation_energy_eV_per_atom": -0.029, "energy_above_hull_meV_per_atom": 30, "cohesive_energy_eV_per_atom": 4.66, "band_gap_eV": 0.0, "states_at_fermi_level_per_eV_per_atom": 0.99, "unenhanced_sommerfeld_coefficient_mJ_per_K2_per_mol_of_atoms": 2.34, "density_g_per_cm3": 9.19, "volume_Å3_per_atom": 10.74, "magnetic_order": "ferromagnetic", "kind_of_order_is_decided_in_this_method": false, "net_moment_μB_per_formula_unit": 17.89, "dimensions_of_bonding": 3, "is_polar": false, "nearest_neighbours_Å": {"Co–Ni": 2.46, "Ni–Ni": 2.46, "Ni–Ge": 2.47}, "neighbours": {"Co1 and Co2": "12 Ni at 2.46 to 2.48 Å [cuboctahedron]", "Ni1": "4 Ge at 2.47 Å and 8 Ni at 2.51 Å [cuboctahedron]", "Ni2, Ni3, Ni4 and Ni6": "4 Co at 2.46 to 2.48 Å and 8 Ni at 2.46 to 2.48 Å [cuboctahedron]", "Ni5": "8 Ni (6 at 2.47 and 2 at 2.51 Å), 2 Co at 2.47 Å and 2 Ge at 2.51 Å [cuboctahedron]", "Ge": "12 Ni (4 at 2.47 and 8 at 2.51 Å) [cuboctahedron]"}, "shortest_distances_of_other_pairs_Å": {"Co–Co": 3.47, "Ge–Ge": 3.49, "Co–Ge": 3.55}, "lowest_mixture_of_other_formulas": [{"formula": "CoNi8", "space_group": "I4/mmm", "share_of_atoms": 0.514, "formation_energy_eV_per_atom": -0.007, "structure_is_from": "Alexandria"}, {"formula": "CoNi", "space_group": "Pmma", "share_of_atoms": 0.286, "formation_energy_eV_per_atom": -0.024, "structure_is_from": "our own calculations"}, {"formula": "Ni3Ge", "space_group": "Pm-3m", "share_of_atoms": 0.2, "formation_energy_eV_per_atom": -0.244, "structure_is_from": "the Materials Project"}], "energy_above_that_mixture_meV_per_atom": 30}, "notes_on_the_results": {"notes": ["The relaxed crystal is itself among the listed phases, one from Alexandria.", "The magnetic order is undecided, since the lowest states are too close to rank with confidence."]}, "run_times": {"relaxation_and_ground_state": ["The learned potential PET-OMat, first guess at the structure, which DFT may not use (20 atoms): 8 s on 4 vCPUs (Intel Xeon).", "r²SCAN single point, 52 runs: from 17 s (20 atoms, 144 k-points, light settings) to 10 min (40 atoms, 98 k-points, spin-polarised, light settings) on 4 vCPUs, summing to 80 min.", "r²SCAN single point, 4 runs (spin-polarised): from 29 s (40 atoms, 72 k-points, light settings) to 2.4 min (40 atoms, 512 k-points) on 16 vCPUs (AMD EPYC), summing to 4.3 min.", "r²SCAN single point (40 atoms, 512 k-points, spin-polarised): 9 s on one H100 GPU.", "r²SCAN relaxation, 2 runs (20 atoms, 256 k-points, spin-polarised): 1.8 min (2 steps) and 2.3 min (5 steps) on 4 vCPUs (Intel Xeon).", "r²SCAN relaxation, 3 runs (spin-polarised): from 71 s (20 atoms, 1,024 k-points, 4 steps) to 3.5 min (40 atoms, 108 k-points, 6 steps) on 16 vCPUs, summing to 6.2 min.", "r²SCAN relaxation (40 atoms, 128 k-points, spin-polarised, 4 steps): 9 s on one H100 GPU.", "r²SCAN single point (40 atoms, 81 k-points, spin-polarised, light settings): 4.0 min on one H100 GPU.", "r²SCAN single point, 2 runs (20 atoms, 144 k-points, spin-polarised, light settings): 4.0 to 8.8 min each on 32 vCPUs.", "r²SCAN single point, with its SCF unconverged (20 atoms, 144 k-points, spin-polarised, light settings): 26 min on 4 vCPUs (Intel Xeon Platinum 8488C).", "r²SCAN single point with band energies (20 atoms, 1,024 k-points, bands at 130 k-points, spin-polarised): 5.7 min on 4 vCPUs (Intel Xeon 6975P-C).", "Together these used 17 vCPU-hours and 4.3 min of an H100."]}}